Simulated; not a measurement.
{"formula": "Li", "space_group": "R-3m", "property": "optical response and colour of a metal", "method": {"name": "r²SCAN", "program": "dft", "known_error": "In our tests on 21 metals, its reflectance near 633 nm missed the measured one by 4 percentage points in the median, but by 19 to 28 in copper, TiN and AuAl₂, and in an earlier test by 38 in VN."}, "notes": ["The spectrum is that of independent particles, without local fields or spin–orbit coupling. The free electrons' damping isn't calculated, but taken as 0.1 eV. The transitions between bands are smeared by 0.1 eV, and their lifetimes, which would smooth peaks and dips, are left out.", "A reflectance is a flat surface's at normal incidence, and the colour is that of its mirror reflection in daylight. They and ε are means over polarisations. The film is free-standing and has that mean ε, and the sunlight is AM1.5G. The sphere is far smaller than the wavelength, and a value for a range is a mean over photon energy.", "The lowest plasmon is taken as the first energy at which ε₁ rises through zero with an ε₂ under 2, or under 5 if that zero is sharp. The strongest peak of energy loss can lie far higher."], "structure": {"cell": {"a": 3.101, "c": 22.677}, "sites": [["Li", "3a", 0, 0, 0], ["Li", "6c", 0, 0, 0.2222]], "relaxed_in": "r²SCAN", "starting_structure": "a measured one from the Crystallography Open Database"}, "values": {"unscreened_plasma_energy_of_free_electrons_eV": 6.75, "least_unscreened_plasma_energy_over_polarisations_eV": 6.68, "polarisation_of_plasmon_and_onset": "none, as they are those of the mean ε", "lowest_plasmon_eV": 7.34, "interband_onset_eV": 0.63, "reflectance_percent": {"450 nm": 94, "550 nm": 94, "633 nm": 94, "650 nm": 93}, "permittivity_at_633_nm": {"ε1": -11, "ε2": 1.5}, "interband_ε2": {"0.5 eV": 0.51, "0.75 eV": 2.1, "1 eV": 4.1, "1.25 eV": 2.9, "1.5 eV": 1.9, "2 eV": 0.79, "3 eV": 0.21, "5 eV": 0.57}, "plasmonic_quality_−ε1/ε2_at_633_nm": 7.8, "colour_CIELAB": {"L*": 98, "a*": 0, "b*": 0, "C*": 0}, "sunlight_absorbed_by_an_opaque_piece_percent": 7, "daylight_through_a_10_nm_film_percent": 71, "width_of_hyperbolic_range_eV": 0.0, "absorption_of_a_small_sphere_in_water_um2_per_um3": {"400 to 700 nm": 90, "700 to 1350 nm": 1.5}, "mean_interband_ε2_from_800_to_2500_nm": 2.6}, "measured": ["Measured on Li (Im-3m): plasma energy 6.4 eV (by fitting optical data)."], "ground_state": {"method": "r²SCAN", "program": "dft", "energy_above_hull_meV_per_atom": 0, "magnetic_order": "none"}, "notes_on_the_results": {"notes": ["The free electrons' plasma energy is 6.75 eV (6.7 across c and 6.9 along c). With the transitions between bands, the lowest plasmon lies at 7.34 eV, where the mean ε₁ rises through zero and ε₂, with the free electrons' part, is 0.29. By axis, the lowest plasmons are: 7.35 eV across c and 7.32 eV along c.", "Up to 8 eV, the mean ε₂ of the transitions between bands has local peaks of 4.6 at 1.0 eV and 1.0 at 4.2 eV. It first reaches 1 at 0.63 eV. A clear window, in which it stays under 1 just above the plasmon, is looked for only where the plasmon lies under 5 eV.", "At 633 nm, depending on the polarisation, it reflects 92% across c and 97% along c, a contrast of 5 points.", "Between 0.5 and 5 eV, a small sphere of it in water absorbs with its most prominent peak at 3.14 eV, where its cross-section for each volume is 867 μm² per μm³ and ε is −3.5 + 0.28i for the polarisation that absorbs most. The sphere's plasmon needs ε₁ near −3.5 and a small ε₂."]}, "run_times": {"this_property": ["r²SCAN single point with independent-particle optics (3 atoms, 968 k-points, 25 bands, k·p interpolation between the k-points): 19 s on 4 vCPUs (AMD EPYC)."]}}